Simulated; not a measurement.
{"formula": "CsCaAsS4", "space_group": "P2_1/m", "property": "electric field gradients and quadrupole couplings", "method": {"name": "r²SCAN+rVV10", "program": "dft", "known_error": "In our tests on 74 crystals, 83 quadrupole couplings of various elements lay typically 10% from the measured ones, and within 25% four times in five, though small ones can be far off."}, "notes": ["The gradients are for atoms at rest. Vzz is the tensor's principal value of largest size. A coupling is the size of eQVzz/h, for the isotope's tabulated quadrupole moment Q (Stone, IAEA, INDC(NDS)-0833, 2021). A site's number counts its element's sites in the structure's order.", "The remaining notes are on the crystal's structure and ground state.", "The gap in r²SCAN+rVV10 is typically 20 to 30% too narrow, by our tests."], "caution": "Some of these results are doubtful; see the notes after them.", "structure": {"cell": {"a": 6.524, "b": 6.801, "c": 9.292, "beta": 108.73}, "sites": [["Cs", "2e", 0.232, 0.25, 0.4354], ["Ca", "2e", 0.2672, 0.25, 0.9523], ["As", "2e", 0.7059, 0.25, 0.8298], ["S", "2e", 0.8992, 0.25, 0.6797], ["S", "2e", 0.9107, 0.25, 0.0641], ["S", "4f", 0.5093, 0.4979, 0.2075]], "relaxed_in": "r²SCAN+rVV10", "starting_structure": "a calculated one from the Alexandria database"}, "values": {"sites": {"Cs": {"Vzz_1e21_V_per_m2": 6.28, "asymmetry": 0.31, "isotope": "133Cs", "quadrupole_coupling_size_MHz": 0.521, "highest_NQR_line_MHz": 0.111}, "Ca": {"Vzz_1e21_V_per_m2": 1.67, "asymmetry": 0.88, "isotope": "43Ca", "quadrupole_coupling_size_MHz": 1.65, "highest_NQR_line_MHz": 0.325}, "As": {"Vzz_1e21_V_per_m2": -0.21, "asymmetry": 0.07, "Vzz_axis": "at 19° to its shortest bond (to S)", "isotope": "75As", "quadrupole_coupling_size_MHz": 1.56, "highest_NQR_line_MHz": 0.781}, "S1": {"Vzz_1e21_V_per_m2": 21.5, "asymmetry": 0.12, "isotope": "33S", "quadrupole_coupling_size_MHz": 36.1, "highest_NQR_line_MHz": 18.1}, "S2": {"Vzz_1e21_V_per_m2": 20.8, "asymmetry": 0.04, "isotope": "33S", "quadrupole_coupling_size_MHz": 35.0, "highest_NQR_line_MHz": 17.5}, "S3": {"Vzz_1e21_V_per_m2": 20.9, "asymmetry": 0.02, "isotope": "33S", "quadrupole_coupling_size_MHz": 35.2, "highest_NQR_line_MHz": 17.6}}}, "ground_state": {"method": "r²SCAN+rVV10", "program": "dft", "energy_above_hull_meV_per_atom": 0, "magnetic_order": "none"}, "notes_on_the_results": {"notes": ["By Löwdin's projections, As's p orbital along the axis of Vzz holds 0.92 electrons, and the two across it 0.92 each on average. These counts move charge from anions to cations, so they compare only between sites with like neighbours, and to about 0.03 electron. In our tests an imbalance of under 0.2 electron followed the gradient poorly.", "Where the asymmetry is near 1, Vzz's sign and axis say little."]}, "run_times": {"this_property": ["r²SCAN+rVV10 single point with electric field gradients (14 atoms, 96 k-points): 15 s on 16 vCPUs (Intel Xeon).", "r²SCAN+rVV10 single point (14 atoms, 96 k-points): 20 s on 16 vCPUs (Intel Xeon).", "Together these used 9.3 vCPU-minutes."]}}